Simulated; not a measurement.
{"formula": "ZrAu4Zn3", "space_group": "R-3m", "property": "orbital make-up of the electronic states", "method": {"name": "r²SCAN, with Löwdin's projections of the states", "program": "our DFT code", "known_error": "In our tests on 61 crystals, our DFT code and VASP agreed within 0.05 eV on a centre and 1 point on a share nine times in ten, but another choice of orbitals often changes a share by 10 to 60% of itself, and typically moves a centre by 0.1 eV, or by 0.3 for an early metal's d and 0.7 for a metal's p."}, "notes": ["Our DFT code projects the states on free atoms' orbitals, made orthogonal by Löwdin's method, and our own script averages over energy, so counts and shares are approximate.", "A shell's centre is the mean energy of the middle 80% of its filled states, over all its element's atoms, and its marks are the means around their 10% and 90% points. Its count includes its share of the bonds, so a formally empty shell has one too.", "In our tests against measurement (in arXiv:1505.05245 and arXiv:2007.11150), r²SCAN put the d states of Zn and Cd 1.6 to 3.2 eV too high.", "Energies are from the Fermi level, and states are counted down to −12 eV, or −17 for Zr 4d and Zn 3d. A shell may have gaps between its marks, so its centre is a mean and needn't be a level. Weight in a distant band can pull a mark far out, and the centre too.", "Densities of states are of both spins, and are converged to about 5%, except beside narrow peaks and in dips. Those at the Fermi level are averaged over about 0.1 eV, so beside a steep edge they take in its tail.", "These states are calculated without spin–orbit coupling, which would split Au 5d."], "caution": "Some of these results are doubtful; see the notes after them.", "structure": {"cell": {"a": 4.406, "c": 24.207}, "sites": [["Zr", "3a", 0, 0, 0], ["Au", "6c", 0, 0, 0.1279], ["Au", "6c", 0, 0, 0.3888], ["Zn", "3b", 0, 0, 0.5], ["Zn", "6c", 0, 0, 0.2484]], "relaxed_in": "r²SCAN", "starting_structure": "a calculated one from the Alexandria database"}, "values": {"filled_shells": {"Zr 4d": {"electrons_per_atom": 3.2, "centre_eV": -2.55, "lower_mark_eV": -6.3, "upper_mark_eV": -0.2}, "Au 5d": {"electrons_per_atom": 9.7, "centre_eV": -5.07, "lower_mark_eV": -6.8, "upper_mark_eV": -3.7}, "Zn 3d": {"electrons_per_atom": 10.0, "centre_eV": -7.7, "lower_mark_eV": -8.1, "upper_mark_eV": -6.5}}, "states_at_the_fermi_level_per_eV_per_atom": 0.4, "mean_states_per_eV_per_atom_in_ranges_from_the_fermi_level": {"−1.5 to 0 eV": 0.38, "−0.3 to 0 eV": 0.41, "0 to 0.3 eV": 0.43, "0 to 1.5 eV": 0.34}, "shares_at_the_fermi_level_percent": {"Zr 4d": 45, "Au 5d": 11, "Zn 3d": 1, "the rest": 44}, "states_at_the_fermi_level_per_eV_per_atom_of_its_element": {"Zr 4d": 1.42, "Au 5d": 0.09, "Zn 3d": 0.007}}, "ground_state": {"method": "r²SCAN", "program": "our DFT code", "energy_above_hull_meV_per_atom": 35, "magnetic_order": "none"}, "notes_on_the_results": {"notes": ["Within 1.5 eV of the Fermi level the density of states, per eV and atom and averaged over about 0.1 eV, is highest (0.45) at −0.40 eV. Within 1.5 eV of the Fermi level it is lowest (0.25) at +1.25 eV.", "The rest of the states lies in shells that aren't named, such as most elements' outer s, or in no orbital, as between the atoms. At the Fermi level it is so large that the named shells are a poor description. Most metals' empty p shells aren't projected on, so their neighbours' counts and shares take in part of that weight."]}, "run_times": {"this_property": ["Our DFT code, r²SCAN single point with density of states (8 atoms, 10×10×10 k-mesh, 17×17×17 k-mesh for the density of states): 28 s on 16 vCPUs (AMD EPYC)."]}}